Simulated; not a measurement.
{"formula": "GaAlF6", "space_group": "R-3", "property": "point defect", "of": {"defect": "Al on Ga's site"}, "method": {"name": "DD-RSH-CAM supercell at one k-point, with the atoms held where r²SCAN left them after a search in PBEsol, and corrected for its size", "program": "VASP 6.6.1, with our DFT code for the band gap and the permittivities, and pydefect 0.10.1 for the correction"}, "notes": ["Charges from +2 to −2 were calculated, in a supercell of 64 atoms whose images lie 9.8 Å apart. There, at one mean-value k-point, away from Γ, VASP relaxed 14 defect structures with PBEsol, and then, with r²SCAN, the best at each charge that the defect held. A relaxation stops, often at its first step in the second functional, once it is predicted to gain under 4 meV more in the first or 8 meV in the second, and that gain is counted. One that runs out of steps may have up to 50 meV left. The size correction (after Kumagai and Oba) uses a static permittivity of 5.2 to 5.7 by axis.", "An electron that might trap itself beside it wasn't sought. Only the nearest neighbours are listed, so longer bonds may be left out.", "In our tests on seven alkali halides, DD-RSH-CAM's gap was within 0.45 eV of the measured one in five, and 0.8 and 1.3 eV too wide in the two fluorides. So this gap may be too wide, and levels may lie nearer one edge or both than is given.", "The remaining notes are on the crystal's structure and ground state.", "The gap of a halide in r²SCAN is typically 25 to 35% too narrow, by our tests."], "caution": "Some of these results are doubtful; see the notes after them.", "structure": {"cell": {"a": 4.903, "c": 12.792}, "sites": [["Ga", "3a", 0, 0, 0], ["Al", "3b", 0, 0, 0.5], ["F", "18f", 0.0082, 0.3986, 0.2481]], "relaxed_in": "r²SCAN", "starting_structure": "a calculated one from the Alexandria database"}, "values": {"host_band_gap_eV": 13.65, "stable_charges": null, "transition_levels": [{"charges": "+1/0", "above_valence_band_eV": null, "below_conduction_band_eV": null}]}, "ground_state": {"method": "r²SCAN", "program": "our DFT code", "energy_above_hull_meV_per_atom": 4, "magnetic_order": "none"}, "notes_on_the_results": {"notes": ["VASP then ran DD-RSH-CAM on three of the defect's structures and on the perfect cell, with the atoms held. Those are the states that were stable in r²SCAN or might become so, and the hybrid hasn't tested any other charge. The valence-band top is the perfect cell's highest level, moved by r²SCAN's step from its k-point to the true top, and the gap of 13.6 eV is DD-RSH-CAM's by our DFT code. DD-RSH-CAM's share of exact exchange falls from 100% at short range to 48% at long range, which is the inverse of the crystal's electronic permittivity, and is half way between at 0.3 Å.", "The study in r²SCAN has these doubts. A hole traps itself beside it by 1.84 eV, and in the perfect crystal by 1.74 eV, so the defect hardly binds it, and the energy and levels at a charge of +1 aren't counted. The hybrid ran only on its structures, so a level beside a charge of +1 isn't settled here either.", "As the Fermi level rises through the gap, the defect's charge seems to go from +1 to 0. (+1/0) isn't settled, and came out 3.32 eV above the valence-band top and 10.33 eV below the conduction-band bottom. No negative state was found to be stable in the gap (though the crossing (0/−2) lies only 0.20 eV inside the conduction band).", "Counting from the valence-band top, the study from r²SCAN's energies, in HSE06's gap of 8.9 eV, has (+1/0) at 1.84 eV. That puts (+1/0) 7.08 eV below HSE06's conduction-band bottom. That study's energy at a charge of +1 isn't plain r²SCAN's, whose self-interaction tends to spread a carrier. The trapped hole's energy is taken from its orbital, as calculated in the same structure without that carrier. Not all of that study's levels are settled.", "At a charge of 0, it has 6 F at 1.81 Å, where Ga had 6 F at 1.89 Å. At a charge of +1, with one unpaired electron and 95% of the atoms' spin on one F, it has 5 F at 1.72 to 1.79 Å, where Ga had 6 F at 1.89 Å (of which 1 F is now 2.12 Å away), and lies 0.3 Å off the site.", "At a charge of +1, DD-RSH-CAM leaves a force of 0.7 eV/Å, net of any in the perfect cell, on an atom, so that state might gain up to some tenths of an eV by relaxing. With self-interaction taken out, the study in r²SCAN traps a hole 1.84 eV from the valence-band top, at a charge of +1. Methods can differ by half an eV or more on such a carrier, even on one structure."], "on_the_method": {"known_error": "This sort of defect wasn't checked systematically, but donors' levels deeper than 0.1 eV were 0.4 eV from measured ones on average, and anion vacancies' 0.2 eV."}}, "run_times": {"this_property": ["Our DFT code, r²SCAN DFPT permittivity and Born charges with their ground state (8 atoms, 100 k-points, further k-points of its own for the field's response): 11 s on 4 vCPUs (AMD EPYC).", "Our DFT code, RPA@r²SCAN dielectric matrix at one q-point with its ground state (8 atoms, 9 k-points, 797 empty bands, 150 eV screening cutoff): 22 s on 4 vCPUs (Intel Xeon).", "Our DFT code, DD-RSH-CAM single point (8 atoms, 4×4×4 k-mesh): 10 s on 16 vCPUs (AMD EPYC).", "Our DFT code, DD-RSH-CAM's screened stand-in single point with band energies (8 atoms, 4×4×4 k-mesh, bands at 1 k-point): 13 s on 16 vCPUs (AMD EPYC).", "Our DFT code, r²SCAN single point (8 atoms, 100 k-points): 5 s on 4 vCPUs (AMD EPYC).", "Our DFT code, HSE06 single point with band energies (8 atoms, 4×4×4 k-mesh, bands at 1 k-point): 15 s on 16 vCPUs (AMD EPYC).", "Our DFT code, r²SCAN single point with band energies (8 atoms, 6×6×6 k-mesh, bands at 4 k-points): 6 s on 4 vCPUs (AMD EPYC).", "Our DFT code, r²SCAN DFPT Γ-point phonons, permittivity and Born charges with their ground state (8 atoms, 100 k-points, further k-points of its own for the field's response): 11 s on 16 vCPUs (AMD EPYC).", "pydefect, finite-size charge corrections, 18 runs: 2 to 3 s each on 4 vCPUs, summing to 38 s.", "Its runs, timed or not, include those on the perfect crystal, and the semilocal search for the defect's structures."]}}